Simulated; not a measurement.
{"formula": "IrZnBi", "space_group": "I4/mmm", "property": "Mössbauer parameters", "of": {"nucleus": "193Ir"}, "method": {"name": "r²SCAN", "program": "dft", "known_error": "These runs use's own PAW data, which differ from the ground state's."}, "notes": ["Spin–orbit coupling is left out, which can move the gradients at and beside Ir and Bi. In our tests it moved some heavy elements' by next to nothing, and Bi's in Bi₂Se₃ by over half."], "structure": {"cell": {"a": 4.048, "c": 13.86}, "sites": [["Ir", "4e", 0, 0, 0.112], ["Zn", "4c", 0, 0.5, 0], ["Bi", "4e", 0, 0, 0.3205]], "relaxed_in": "r²SCAN", "starting_structure": "a calculated one from the Alexandria database"}, "values": {"sites": {"Ir": {"isomer_shift_mm_per_s": -0.66, "quadrupole_splitting_mm_per_s": -2.45, "Vzz_1e21_V_per_m2": -15.9, "asymmetry": 0, "Vzz_axis": "along c"}}}, "ground_state": {"method": "r²SCAN", "program": "dft", "energy_above_hull_meV_per_atom": 137, "magnetic_order": "none"}, "notes_on_the_results": {"notes": ["The parameters are for atoms at rest. Velocities are for the γ ray of 73 keV. The splitting has the sign of eQVzz, for the ground level's tabulated quadrupole moment Q of +751 mb (Stone, IAEA, INDC(NDS)-0833, 2021).", "By Löwdin's projections in the DFT code, Ir's d orbitals hold 8.42 electrons, and dxy + dx²−y² − (dxz + dyz)/2 − dz² is +0.03, with z along the axis of Vzz. These counts move charge from anions to cations, so they compare only between sites with like neighbours, and to about 0.03 electron. A positive imbalance makes Vzz more positive, but uneven p orbitals, which aren't counted, often outweigh it.", "The isomer shift is against Ir metal, from the density at the nucleus by a straight line that is fitted to the measured shifts of 7 sites. So few sites make the known error itself unsure, and five of them are complex ions, which we calculated in salts of our own choice."]}, "run_times": {"this_property": ["r²SCAN single point with electric field gradients (6 atoms, 3,456 k-points): 91 s on 4 vCPUs (Intel Xeon).", "r²SCAN single point with electric field gradients on a coarser k-mesh as a check (6 atoms, 1,728 k-points): 23 s on 4 vCPUs (Intel Xeon).", "r²SCAN single point (6 atoms, 800 k-points): 14 s on 4 vCPUs (AMD EPYC).", "Together these used 8.5 vCPU-minutes."]}}